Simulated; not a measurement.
{"formula": "Na3HgF6", "space_group": "R3", "property": "band gap", "method": {"name": "HSE06, without phonons or spin–orbit coupling", "program": "The DFT code, with its own PAW data", "known_error": "We have no test on such magnets, and in our tests on 44 magnetic insulators of 3d metals HSE06 missed the measured gap by 0.7 eV on average."}, "notes": ["HSE06 with spin–orbit coupling isn't set up here for magnets.", "Spin–orbit coupling, which is left out, may change this gap.", "The remaining notes are on the crystal's structure and ground state.", "Without a U, r²SCAN can turn an insulating oxide or halide with moments into a metal.", "r²SCAN can give a metal moments that are too large, or that the real one lacks, and can choose the wrong order."], "caution": "The crystal's structure or ground state is in some doubt; see the notes after the results.", "structure": {"cell": {"a": 5.732, "c": 15.038}, "sites": [["Na", "3a", 0, 0, 0], ["Na", "3a", 0, 0, 0.2091], ["Na", "3a", 0, 0, 0.4953], ["Hg", "3a", 0, 0, 0.7031], ["F", "9b", 0.0422, 0.3527, 0.7723], ["F", "9b", 0.0454, 0.6734, 0.2745]], "relaxed_in": "r²SCAN", "starting_structure": "a calculated one from the Alexandria database"}, "values": {"band_gap_eV": 0.77, "gap_type": null, "least_direct_gap_eV": null, "band_gap_with_spin_orbit_eV": null, "sizes_of_the_largest_moments_within_atomic_spheres_μB": {"Hg": 0.34, "F": 0.13}}, "ground_state": {"method": "r²SCAN", "program": "dft", "energy_above_hull_meV_per_atom": 49, "band_gap_eV": 0.0, "band_gap_with_spin_orbit_eV": 0.0, "magnetic_order": "ferromagnetic"}, "notes_on_the_results": {"notes": ["By itself the majority spin has a gap of 5.89 eV, and the minority spin one of 0.77.", "The band edges were sought over the whole zone, but the least direct gap wasn't.", "HSE06's state is the lowest that the DFT code found in a search among other orbitals, spin states and valences, in the ground state's cell and magnetic order.", "It lies 17 meV per atom below the state that HSE06 reaches without a search, which has no gap.", "Its orbitals appear to be complex ones, which carry currents even without spin–orbit coupling, since the DFT code gave up the symmetry between k and −k for them.", "Exact exchange can favour those in a structure that is held symmetric, whereas a distortion might favour real orbitals, with another gap.", "The search can miss a lower state, and doesn't try orders of the charges or orbitals that need a larger cell.", "The gap is from a k-mesh of 125 points, and changes by under 1% on one of 343.", "The structure was relaxed as a metal's, since r²SCAN leaves it no gap.", "The remaining notes are on the crystal's structure and ground state.", "The Hg ions lie on a symmetry axis and, by a rough count from the net moment, may have their d level partly filled. Uniform strains that split it led to no clearly lower state, but no run started from a Jahn–Teller distortion that alternates from ion to ion. So r²SCAN could have missed a gap that needs such a distortion, or an order of the orbitals or charges."]}, "run_times": {"this_property": ["HSE06 single point (10 atoms, 5×5×5 k-mesh, spin-polarised): 60 s on 16 vCPUs (Intel Xeon).", "HSE06 search for a lower state of the electrons (10 atoms, 5×5×5 k-mesh, spin-polarised): 15 min on 16 vCPUs (Intel Xeon).", "HSE06 single point with a search for the band edges (10 atoms, 5×5×5 k-mesh, spin-polarised): 3.1 min on 16 vCPUs (Intel Xeon).", "HSE06 single point with a search for the band edges, on a denser k-mesh (10 atoms, 7×7×7 k-mesh, spin-polarised): 6.8 min on 16 vCPUs (Intel Xeon).", "Together these used 7.0 vCPU-hours."]}}